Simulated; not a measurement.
{"formula": "Pd2ZrSb", "space_group": "P6_3/mmc", "property": "Bader charges", "method": {"name": "r²SCAN, with Bader's analysis of the density", "program": "our DFT code", "known_error": "In our tests on over 100 crystals, our DFT code's and VASP's mean charges of an element differed by 0.01 e in the median, and by about 0.3 e at most, in perchlorates, where our DFT code's match a calculation with all the electrons."}, "notes": ["A Bader charge is not an oxidation state: in a salt it's usually smaller, and in an alloy it also counts how the atoms share the space.", "Our own script averages the atoms' charges, and gives any maximum of the density on a bond between two like atoms of a non-metal or metalloid to those atoms.", "Electrons between the atoms, as in an electride, count as an atom's unless the density has a maximum there.", "The values leave out spin–orbit coupling."], "structure": {"cell": {"a": 4.449, "c": 8.722}, "sites": [["Pd", "4f", "1/3", "2/3", 0.5943], ["Zr", "2c", "1/3", "2/3", 0.25], ["Sb", "2a", 0, 0, 0]], "relaxed_in": "r²SCAN", "starting_structure": "a calculated one from the Alexandria database"}, "values": {"mean_charges_e": {"Pd": -0.86, "Zr": 1.74, "Sb": -0.03}, "mean_basin_volumes_Å3": {"Pd": 19.0, "Zr": 14.6, "Sb": 22.1}}, "ground_state": {"method": "r²SCAN", "program": "our DFT code", "energy_above_hull_meV_per_atom": 89, "magnetic_order": "none"}, "run_times": {"this_property": ["Our DFT code, r²SCAN single point with Bader charges (8 atoms, 726 k-points): 20 s on 4 vCPUs (Intel Xeon)."]}}